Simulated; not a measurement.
{"formula": "Ba2SiSe4", "space_group": "Ama2", "property": "refractive index and optical absorption", "method": {"name": "r²SCAN+rVV10 by independent particles, moved to HSE06's gap, without excitons, local fields, phonons or spin–orbit coupling", "program": "dft", "known_error": "In our tests on 54 crystals with direct gaps over 1.2 eV, it missed the refractive index measured below the gap by 3% on average, while Abbe numbers were about a quarter too high, and absorption near the edge was often only half the measured."}, "notes": ["The onsets share the error of HSE06's gap. In our tests on 150 semiconductors to which it gave 1 to 4 eV, HSE06 missed the measured gap by 0.3 eV on average, and was up to about 1 eV too narrow in ionic ones.", "Coordinates of k are in the reciprocal axes of the conventional cell.", "The remaining notes are on the crystal's structure and ground state.", "The gap in r²SCAN+rVV10 is typically 20 to 30% too narrow, by our tests."], "caution": "Some of these results are doubtful; see the notes after them.", "structure": {"cell": {"a": 10.516, "b": 10.89, "c": 7.701}, "sites": [["Ba", "4a", 0, 0, 0], ["Ba", "4b", 0.25, 0.1855, 0.4419], ["Si", "4b", 0.25, 0.2772, 0.9598], ["Se", "4b", 0.25, 0.0911, 0.823], ["Se", "4b", 0.25, 0.4203, 0.7409], ["Se", "8c", 0.0703, 0.2917, 0.1252]], "relaxed_in": "r²SCAN+rVV10", "starting_structure": "a calculated one from the Open Quantum Materials Database"}, "values": {"refractive_index_at_long_wavelengths": 2.26, "electronic_permittivity": 5.12, "refractive_index_at_589_nm": 2.37, "refractive_index_at_589_nm_by_polarisation": {"along a": 2.38, "along b": 2.34, "along c": 2.4}, "birefringence_at_long_wavelengths": 0.053, "birefringence_at_589_nm": 0.061, "abbe_number": 15, "onset_of_direct_absorption_at_1_per_μm_eV": 3.8, "onset_above_band_gap_eV": 0.31, "onset_of_direct_absorption_at_10_per_μm_eV": 3.94, "direct_absorption_at_589_nm_per_μm": 0, "efficiency_of_an_ideal_solar_cell_0.5_μm_thick_by_direct_absorption_percent": 0.3}, "ground_state": {"method": "r²SCAN+rVV10", "program": "dft", "energy_above_hull_meV_per_atom": 56, "magnetic_order": "none"}, "notes_on_the_results": {"notes": ["Every transition is moved up by 0.54 eV, which makes the least direct gap 3.54 eV, as in HSE06. The band gap in HSE06 is 3.48 eV, and without phonons nothing is absorbed between the two.", "The transition across r²SCAN+rVV10's least direct gap, at the zone-boundary point k = (0, 1, 0), is forbidden or nearly so: its Kane energy 2|p|²/m is under 0.01 eV. The first transition at that point whose mean Kane energy is 1 eV or more lies 0.85 eV higher.", "The polarisations' onsets lie close together: their spread, from where one reaches 1 per μm to where all do, is 0.07 eV.", "Up to 11 eV, the mean ε₂, smoothed by 0.1 eV, has a peak of 8.9 at 6.8 eV.", "Spin–orbit coupling, which is left out, narrows the band gap by 0.08 eV, and may move the onsets by as much.", "The remaining notes are on the crystal's structure and ground state.", "The crystal lies 56 meV per atom above another structure of this formula, one from the Materials Project in space group P2_1/m."]}, "run_times": {"this_property": ["HSE06 single point with band energies (14 atoms, 32 k-points, bands at 2 k-points): 37 s on 16 vCPUs (AMD EPYC).", "r²SCAN+rVV10 single point with independent-particle optics (14 atoms, 48 k-points, 24-point k-mesh for the optics, 185 bands, k·p interpolation between the k-points): 68 s on 4 vCPUs (AMD EPYC).", "r²SCAN+rVV10 single point with independent-particle optics (14 atoms, 48 k-points, 1 k-point for the optics, 52 empty bands): 43 s on 4 vCPUs (AMD EPYC).", "Together these used 17 vCPU-minutes."]}}